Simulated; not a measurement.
{"formula": "AgCuFeO4", "space_group": "C2/m", "property": "magnetic ordering temperature, exchange couplings and magnons", "method": {"name": "r²SCAN linear response, with a classical Monte Carlo", "program": "The DFT code and UppASD 6.0.2"}, "notes": ["The spins are turned slightly, with all the electrons free to relax, and the energy is mapped on E = −Σ J e·e over pairs of unit vectors, so a positive J favours parallel spins.", "The magnons are from linear spin-wave theory without anisotropy.", "The response leaves out the U with which the crystal was relaxed.", "The Curie–Weiss temperature is much rougher than an ordering temperature, and can have the wrong sign where couplings compete.", "A coupling's neighbours are the number of such pairs that an atom of its first site has, on average.", "With the same couplings, quantum spins S would have mean-field and Curie–Weiss temperatures (S + 1)/S times as large as these classical ones.", "The remaining notes are on the crystal's structure and ground state.", "In our tests on oxides, the gap in r²SCAN with a U missed measured ones by 0.5 eV on average, and was about as often too wide as too narrow.", "r²SCAN+U can choose the wrong magnetic order, or give one to a crystal that really has none."], "caution": "Some of these results are doubtful; see the notes after them.", "structure": {"cell": {"a": 11.459, "b": 5.741, "c": 5.52, "beta": 115.61}, "sites": [["Ag", "4i", 0.4017, 0, 0.6165], ["Cu", "2a", 0, 0, 0], ["Cu", "2c", 0, 0, 0.5], ["Fe", "4e", 0.25, 0.25, 0], ["O", "4i", 0.2444, 0, 0.2155], ["O", "4i", 0.264, 0, 0.7963], ["O", "8j", 0.0395, 0.2082, 0.7851]], "relaxed_in": "r²SCAN+U (U = 3 eV on Cu and 2.5 eV on Fe)", "starting_structure": "a calculated one, made by putting other elements into a structure from the Materials Project or the Crystallography Open Database and relaxing it with the learned potential PET-OMat"}, "values": {"neel_temperature_K": 222, "mean_field_temperature_K": 671, "curie_weiss_temperature_K": -612, "model_keeps_the_order": true, "magnon_bandwidth_meV": 94, "fastest_magnon_speed_km_per_s": 40, "slowest_magnon_speed_km_per_s": 9.9, "mean_spins_with_what_they_induce_μB": {"Fe": 3.74}, "chief_couplings": [{"pair": "Fe–Fe", "distance_Å": 2.87, "neighbours": 2, "spins": "opposed", "J_meV": -80.4}, {"pair": "Fe–Fe", "distance_Å": 5.52, "neighbours": 2, "spins": "opposed", "J_meV": -1.8}, {"pair": "Fe–Fe", "distance_Å": 5.74, "neighbours": 2, "spins": "parallel", "J_meV": 1.0}, {"pair": "Fe–Fe", "distance_Å": 5.74, "neighbours": 2, "spins": "opposed", "J_meV": -0.8}]}, "ground_state": {"method": "r²SCAN+U", "program": "dft", "energy_above_hull_meV_per_atom": 115, "magnetic_order": "antiferromagnetic"}, "notes_on_the_results": {"notes": ["In this calculation it is an insulator, with a gap of 0.30 eV. That is judged on a k-mesh, between whose points so narrow a gap may close.", "All of one atom's couplings add up to: Fe +174 meV. In such a sum each counts as positive where it favours this order. The model fades them out between 7 and 14 Å, and each sum is of the faded ones, though the chief couplings are given whole. In the model, parallel spins lie 166 meV per spin above this order, with the structure held.", "In the model this order is stable against every small turn, so no spiral, canting or other order lies lower.", "The response is on a k-mesh of 98 points, with a smearing of 0.05 eV.", "For Cr, Mn, Fe and Ni, r²SCAN's couplings are usually too strong (judging by Alaei et al., arXiv:2504.15764). Classical spins order too low, which partly hides that in the temperature.", "The remaining notes are on the crystal's structure and ground state.", "The crystal's relaxation began in space group Imma with 14 atoms in the primitive cell, and didn't keep that symmetry."]}, "run_times": {"this_property": ["r²SCAN single point (28 atoms, 64 k-points, spin-polarised, light settings): 24 s on 16 vCPUs (AMD EPYC).", "r²SCAN single point with exchange couplings (28 atoms, 98 k-points, spin-polarised): 8.6 min on 16 vCPUs (Intel Xeon).", "UppASD, classical Heisenberg Monte Carlo temperature scan with the model's ground state and spin waves (4 spins and 268 couplings per cell, supercells of some thousands of spins): 2.4 min on 2 vCPUs (AMD EPYC).", "Together these used 2.5 vCPU-hours."]}}